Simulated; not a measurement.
{"formula": "Ba3Ga2Al3", "space_group": "P6_3/mmc", "property": "shifts of the vibrations at Γ with pressure", "method": {"name": "harmonic modes at Γ, from force constants by perturbation theory in r²SCAN, in cells with 2% less and more volume, with the shape and atoms relaxed", "program": "The DFT code, with our own scripts for the modes and their slopes", "known_error": "In our only test on a metal, Sb, the slope was nearly twice the measured one, while in 14 insulators without moments, half of 62 measured slopes, all under 10 cm⁻¹ per GPa, were met within 0.4."}, "notes": ["A Grüneisen parameter is −d ln ν/d ln V, and a slope is that times the frequency over the bulk modulus, both at zero pressure and 0 K.", "Under 50 cm⁻¹ neither a Grüneisen parameter nor a slope counts as a value, since a small error in the forces can change them much.", "In our tests, two codes' Grüneisen parameters differed by up to 0.15 for lines above 170 cm⁻¹, and mostly by up to 0.4 for those from 90 to 150, and none under 90 was compared. For a line near 90 cm⁻¹ that pressure softens fast, they were −5.9 and −4.4.", "In our tests on 20 non-magnetic metals in r²SCAN, 1.5 times the k-points along each axis changed the highest line's Grüneisen parameter by 3% or less in 18, and by 10 and 14% in the other two.", "The k-points can move a metal's low modes far: in our tests a denser mesh raised one by half in one metal, and made a large imaginary one real in another."], "caution": "Some of these results are doubtful; see the notes after them.", "values": {"highest_mode_slope_cm-1_per_GPa": 14.1, "highest_mode_gruneisen_parameter": 1.98, "least_gruneisen_parameter_of_modes_from_50_cm-1": 0.84, "modes": [{"frequency_cm-1": 32, "symmetry": "A2u", "allowed_in": "infrared", "gruneisen_parameter": null, "slope_cm-1_per_GPa": null, "kinetic_energy_and_motion": "Ba 88%"}, {"frequency_cm-1": 34, "symmetry": "B2u", "allowed_in": "neither Raman nor infrared", "gruneisen_parameter": null, "slope_cm-1_per_GPa": null, "kinetic_energy_and_motion": "Ba 99%"}, {"frequency_cm-1": 43, "symmetry": "E2g", "allowed_in": "Raman", "gruneisen_parameter": null, "slope_cm-1_per_GPa": null, "kinetic_energy_and_motion": "Ba 57%, Ga 26%, Al 18%"}, {"frequency_cm-1": 51, "symmetry": "E2u", "allowed_in": "neither Raman nor infrared", "gruneisen_parameter": 1.4, "slope_cm-1_per_GPa": 1.8, "kinetic_energy_and_motion": "Ba 98%"}, {"frequency_cm-1": 62, "symmetry": "E1u", "allowed_in": "infrared", "gruneisen_parameter": 1.4, "slope_cm-1_per_GPa": 2.2, "kinetic_energy_and_motion": "Ba 88%"}, {"frequency_cm-1": 74, "symmetry": "B1g", "allowed_in": "neither Raman nor infrared", "gruneisen_parameter": 2.7, "slope_cm-1_per_GPa": 5.1, "kinetic_energy_and_motion": "Ba 75%"}, {"frequency_cm-1": 81, "symmetry": "E2u", "allowed_in": "neither Raman nor infrared", "gruneisen_parameter": 1.0, "slope_cm-1_per_GPa": 2.0, "kinetic_energy_and_motion": "Ba 60%, Ga 38%"}, {"frequency_cm-1": 89, "symmetry": "E1g", "allowed_in": "Raman", "gruneisen_parameter": 0.9, "slope_cm-1_per_GPa": 2.1, "kinetic_energy_and_motion": "Ba 73%, Ga 26%"}, {"frequency_cm-1": 90, "symmetry": "B2u", "allowed_in": "neither Raman nor infrared", "gruneisen_parameter": 1.1, "slope_cm-1_per_GPa": 2.5, "kinetic_energy_and_motion": "Ba 98%"}, {"frequency_cm-1": 95, "symmetry": "A1g", "allowed_in": "Raman", "gruneisen_parameter": 1.1, "slope_cm-1_per_GPa": 2.6, "kinetic_energy_and_motion": "Ba 98%"}, {"frequency_cm-1": 105, "symmetry": "B1g", "allowed_in": "neither Raman nor infrared", "gruneisen_parameter": 1.1, "slope_cm-1_per_GPa": 3.1, "kinetic_energy_and_motion": "Ga 61%, Ba 24%, Al 15%"}, {"frequency_cm-1": 111, "symmetry": "E2g", "allowed_in": "Raman", "gruneisen_parameter": 1.7, "slope_cm-1_per_GPa": 5.0, "kinetic_energy_and_motion": "Ga 56%, Ba 31%"}, {"frequency_cm-1": 112, "symmetry": "E1u", "allowed_in": "infrared", "gruneisen_parameter": 1.6, "slope_cm-1_per_GPa": 4.7, "kinetic_energy_and_motion": "Ga 52%, Ba 37%"}, {"frequency_cm-1": 116, "symmetry": "A2u", "allowed_in": "infrared", "gruneisen_parameter": 1.9, "slope_cm-1_per_GPa": 5.6, "kinetic_energy_and_motion": "Ba 46%, Ga 44%"}, {"frequency_cm-1": 117, "symmetry": "E2u", "allowed_in": "neither Raman nor infrared", "gruneisen_parameter": 1.2, "slope_cm-1_per_GPa": 3.7, "kinetic_energy_and_motion": "Ga 53%, Ba 42%"}, {"frequency_cm-1": 119, "symmetry": "E1g", "allowed_in": "Raman", "gruneisen_parameter": 1.3, "slope_cm-1_per_GPa": 4.0, "kinetic_energy_and_motion": "Ga 67%, Ba 27%"}, {"frequency_cm-1": 127, "symmetry": "B2u", "allowed_in": "neither Raman nor infrared", "gruneisen_parameter": 2.0, "slope_cm-1_per_GPa": 6.7, "kinetic_energy_and_motion": "Ga 87%"}, {"frequency_cm-1": 130, "symmetry": "A1g", "allowed_in": "Raman", "gruneisen_parameter": 1.9, "slope_cm-1_per_GPa": 6.5, "kinetic_energy_and_motion": "Ga 86%"}, {"frequency_cm-1": 175, "symmetry": "E2g", "allowed_in": "Raman", "gruneisen_parameter": 1.18, "slope_cm-1_per_GPa": 5.3, "kinetic_energy_and_motion": "Al 83%"}, {"frequency_cm-1": 178, "symmetry": "E1u", "allowed_in": "infrared", "gruneisen_parameter": 1.12, "slope_cm-1_per_GPa": 5.2, "kinetic_energy_and_motion": "Al 82%"}, {"frequency_cm-1": 196, "symmetry": "E2g", "allowed_in": "Raman", "gruneisen_parameter": 1.98, "slope_cm-1_per_GPa": 10.1, "kinetic_energy_and_motion": "Al 87%"}, {"frequency_cm-1": 201, "symmetry": "E1u", "allowed_in": "infrared", "gruneisen_parameter": 2.03, "slope_cm-1_per_GPa": 10.6, "kinetic_energy_and_motion": "Al 90%"}, {"frequency_cm-1": 208, "symmetry": "A2g", "allowed_in": "neither Raman nor infrared", "gruneisen_parameter": 0.84, "slope_cm-1_per_GPa": 4.5, "kinetic_energy_and_motion": "Al 100%"}, {"frequency_cm-1": 208, "symmetry": "B1u", "allowed_in": "neither Raman nor infrared", "gruneisen_parameter": 0.85, "slope_cm-1_per_GPa": 4.6, "kinetic_energy_and_motion": "Al 100%"}, {"frequency_cm-1": 215, "symmetry": "E1g", "allowed_in": "Raman", "gruneisen_parameter": 1.08, "slope_cm-1_per_GPa": 6.0, "kinetic_energy_and_motion": "Al 93%"}, {"frequency_cm-1": 217, "symmetry": "E2u", "allowed_in": "neither Raman nor infrared", "gruneisen_parameter": 1.04, "slope_cm-1_per_GPa": 5.8, "kinetic_energy_and_motion": "Al 93%"}, {"frequency_cm-1": 236, "symmetry": "B1g", "allowed_in": "neither Raman nor infrared", "gruneisen_parameter": 1.23, "slope_cm-1_per_GPa": 7.6, "kinetic_energy_and_motion": "Al 73%, Ga 25%"}, {"frequency_cm-1": 238, "symmetry": "A2u", "allowed_in": "infrared", "gruneisen_parameter": 1.19, "slope_cm-1_per_GPa": 7.3, "kinetic_energy_and_motion": "Al 73%, Ga 27%"}, {"frequency_cm-1": 272, "symmetry": "A1g", "allowed_in": "Raman", "gruneisen_parameter": 1.95, "slope_cm-1_per_GPa": 13.8, "kinetic_energy_and_motion": "Al 89%"}, {"frequency_cm-1": 274, "symmetry": "B2u", "allowed_in": "neither Raman nor infrared", "gruneisen_parameter": 1.98, "slope_cm-1_per_GPa": 14.1, "kinetic_energy_and_motion": "Al 90%"}], "bulk_modulus_GPa": 39, "percent_change_of_axes_for_1_percent_of_volume": {"a": 0.32, "c": 0.36}}, "structure": {"cell": {"a": 5.917, "c": 14.858}, "sites": [["Ba", "2a", 0, 0, 0], ["Ba", "4f", "1/3", "2/3", 0.1228], ["Ga", "4f", "1/3", "2/3", 0.6133], ["Al", "6h", 0.839, 0.678, 0.25]], "relaxed_in": "r²SCAN", "starting_structure": "a calculated one from the Materials Project"}, "ground_state": {"method": "r²SCAN", "program": "dft", "energy_above_hull_meV_per_atom": 0, "magnetic_order": "none"}, "notes_on_the_results": {"notes": ["If it's really a metal, free electrons largely hide the infrared lines.", "A separate calculation of its harmonic spectrum, by frozen waves, found no imaginary mode at its own wavevectors."]}, "run_times": {"this_property": ["r²SCAN relaxation in a fixed cell, 5 runs (16 atoms, 324 k-points): from 12 s (1 step) to 24 s (4 steps) on 16 vCPUs (AMD EPYC), summing to 82 s.", "r²SCAN DFPT Γ-point phonons with their ground state, 3 runs (16 atoms, 324 k-points): 22 to 27 min each on 16 vCPUs (AMD EPYC), summing to 74 min.", "Together these used 20 vCPU-hours."]}}